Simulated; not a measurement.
{"material": "amorphous Zn₆₆In₂₉Si₅ oxide", "nominal_atomic_percent": {"In": 13.21, "O": 54.44, "Si": 2.28, "Zn": 30.07}, "how_its_cells_were_made": "The learned potential PET-MAD-S 1.6 cooled 6 melts of about 101 atoms (starting temperature 2700 to 3200 K) at 60 to 210 K/ps, with its pressure corrected to DFT's, to 45% of their starting temperature, and then to 300 K in a few ps. VASP, in r²SCAN+rVV10 without spin, then relaxed each glass's atoms and volume at 0 K. Springs kept the hot anions from pairing. So fast a quench leaves more disorder than a real glass has, and the composition may really crystallise or unmix.", "cell": "Number 3 of 6. One cell's values scatter about the glass's.", "atoms_in_the_cell": {"In": 14, "O": 56, "Si": 2, "Zn": 31}, "structure": {"method": "A learned potential's quench, last relaxed in r²SCAN+rVV10 by our DFT code.", "cubic_cell_side_angstrom": 10.779, "positions_angstrom": {"In": [[9.69, 0.75, 2.83], [2.62, 8.78, 10.22], [7.7, 1.37, 8.3], [3.07, 5.3, 9.74], [3.98, 3.94, 1.73], [5.1, 10.67, 9.7], [0.15, 7.42, 8.77], [8.5, 5.1, 8.6], [5.94, 7.06, 9.66], [1.32, 2.78, 2.06], [0.78, 5.11, 6.54], [8.99, 5.99, 5.1], [4.48, 1.8, 4.24], [10.44, 10.62, 9.14]], "O": [[10.4, 7.31, 2.24], [7.46, 8.0, 0.07], [1.2, 10.68, 5.83], [7.87, 3.38, 7.55], [9.54, 0.91, 7.49], [0.21, 9.81, 3.08], [4.24, 6.86, 3.41], [0.36, 3.1, 6.41], [1.2, 5.47, 8.66], [8.4, 3.94, 4.61], [2.32, 3.57, 0.19], [4.63, 8.65, 9.81], [10.6, 4.22, 1.5], [4.69, 8.12, 6.1], [1.97, 8.49, 8.14], [4.64, 5.78, 0.65], [6.78, 5.05, 9.78], [1.45, 7.91, 4.17], [2.66, 5.81, 6.12], [0.1, 5.45, 4.49], [5.79, 1.74, 8.92], [1.29, 1.09, 8.61], [9.54, 8.22, 4.63], [9.1, 0.76, 4.83], [7.24, 6.99, 7.93], [4.38, 6.21, 8.37], [0.43, 9.14, 10.36], [0.25, 1.12, 1.12], [6.37, 0.88, 3.33], [4.09, 10.73, 7.64], [2.73, 9.14, 1.59], [6.89, 10.08, 8.61], [9.85, 3.41, 9.56], [2.16, 6.8, 0.15], [9.74, 6.01, 7.1], [8.19, 10.24, 1.94], [3.74, 3.44, 8.59], [9.91, 9.01, 7.77], [9.69, 6.28, 10.04], [7.08, 6.66, 4.82], [2.35, 4.78, 2.82], [8.73, 0.64, 10.12], [5.68, 10.65, 1.05], [3.8, 10.46, 3.96], [3.3, 1.95, 2.43], [3.29, 2.52, 5.82], [8.54, 2.37, 1.97], [3.2, 0.33, 10.51], [0.41, 2.1, 3.8], [5.95, 1.78, 5.89], [6.24, 9.0, 3.15], [7.88, 5.65, 2.06], [5.41, 3.66, 3.34], [7.23, 9.6, 5.97], [5.67, 3.2, 0.69], [5.45, 4.85, 5.91]], "Si": [[10.75, 8.23, 3.53], [6.61, 10.34, 2.34]], "Zn": [[0.62, 5.66, 2.55], [5.67, 5.52, 3.99], [5.52, 9.67, 6.92], [6.88, 3.56, 5.89], [2.04, 9.82, 4.28], [5.58, 3.54, 9.51], [3.28, 7.39, 7.24], [6.52, 5.06, 0.95], [8.93, 4.16, 2.64], [5.94, 6.61, 6.56], [9.73, 2.67, 5.13], [3.45, 7.12, 1.64], [9.48, 2.24, 0.27], [4.49, 1.83, 7.32], [8.01, 8.72, 7.65], [7.87, 9.79, 10.68], [0.96, 10.03, 1.26], [2.6, 6.19, 4.24], [2.21, 10.41, 7.47], [4.6, 8.64, 4.18], [0.23, 4.79, 10.41], [1.54, 1.83, 5.42], [7.24, 0.58, 5.16], [10.05, 10.31, 6.1], [2.59, 2.03, 9.77], [6.64, 2.5, 2.18], [3.69, 0.1, 1.72], [10.67, 2.47, 8.11], [7.6, 8.48, 4.39], [8.84, 6.96, 0.94], [3.84, 4.36, 6.8]]}}, "density": {"method": "The volume that VASP's r²SCAN+rVV10 gave after the learned potential's quench.", "known_error": "It was 4% from the measured density (root mean square) in 45 oxide glasses and dense films.", "g_per_cm3": 6.08}, "thermal_conductivity": {"method": "Calculated by the harmonic theory of Allen and Feldman, in r²SCAN+rVV10 without spin, by our plane-wave PAW DFT code. That relaxed the cell's atoms again at its volume, to 0.003 eV/Å, and found its force constants by perturbation theory, at 500 eV and Γ. They were interpolated to 4×4×4 wavevectors, with the long-ranged forces of the Born charges. A mode's diffusivity sums its couplings to the others by the heat flux, and we gave that sum's delta function a Gaussian's standard deviation of 0.93 meV, which is four spacings of the lower half of the modes. The modes have Bose–Einstein statistics, and the structure is frozen at every temperature. Anharmonicity, the long free paths of sound waves, any electrons' heat and a film's interfaces are left out.", "known_error": "It usually reads low, and it failed its check on films. For about 55 bulk oxide glasses at room temperature, it gave a median 0.8 of the measured value, and 0.65 to 1.1 for eight in ten. About a quarter of those were measured as diffusivities, which we multiplied by our own heat capacities. For 19 oxide and nitride films the median was 0.8 too, but that range was 0.5 to 1.6, and it predicted the changes between one laboratory's films no better than assuming none. In–Zn and In–Ga–Zn oxides read 0.45 to 0.75, and no oxide of Hf or Zr could be checked. Other temperatures are nearly unchecked, and the cold values can be much lower still, as Si₃N₄'s was at 100 K.", "at_300_k_w_per_m_k": 0.793, "along_x_y_and_z_at_300_k_w_per_m_k": [0.835, 0.764, 0.779], "by_temperature_w_per_m_k": {"100 K": 0.476, "150 K": 0.608, "200 K": 0.696, "250 K": 0.754, "300 K": 0.793, "400 K": 0.839, "500 K": 0.863, "600 K": 0.877}}, "dielectric_response": {"method": "Perturbation theory in r²SCAN+rVV10 by our DFT code, on a shifted 2×2×2 mesh, with the ions' part from the harmonic modes at Γ. One soft mode can dominate that part in a cell.", "known_error": "These weren't themselves checked against measurements. In 356 oxide cells both constants were a median 2% above those of a method in VASP, whose static constant erred by about 25% against measured oxides. That one was 1.6 to 1.8 times too high for five of nine films with much La or Zr, and only 0.4 to 0.6 of the four highest measured constants, those of Nb₂O₅, SrTa₂O₆, LaLuO₃ and a bismuth borate.", "electronic_dielectric_constant": 4.35, "static_dielectric_constant": 14.2, "mean_born_charges_e": {"In": 3.19, "O": -2.1, "Si": 3.26, "Zn": 2.14}}, "notes_on_the_results": {"remarks": ["1 of the 6 melts showed Bragg peaks at first, and ended amorphous only when cooled again, faster."]}, "run_times": ["r²SCAN+rVV10 relaxation, perturbation theory with a field and Allen–Feldman sums in our DFT code (103 atoms): 709 s on 16 vCPUs (AMD EPYC)."]}